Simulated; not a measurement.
{"formula": "AgPdO2", "space_group": "Pmna", "property": "electric field gradients and quadrupole couplings", "method": {"name": "r²SCAN", "program": "dft", "known_error": "In our tests on 74 crystals, none a known magnet or with a U, 83 quadrupole couplings lay typically 10% from the measured ones, but small ones can be far off, and in four salts with nearly degenerate d orbitals Fe's Mössbauer splittings were mostly 1.6 to 3 times too large."}, "notes": ["The gradients are for atoms at rest. Vzz is the tensor's principal value of largest size. A coupling is the size of eQVzz/h, for the isotope's tabulated quadrupole moment Q (Stone, IAEA, INDC(NDS)-0833, 2021).", "The gradients are those of the magnetic state, whose order, uneven filling of the orbitals or slight distortion can give a site a gradient or an asymmetry that the structure's symmetry forbids. Where it makes a site's atoms differ, the largest is given. An NQR line leaves out the hyperfine field of that order, which would split it.", "The remaining notes are on the crystal's structure and ground state.", "r²SCAN can choose the wrong magnetic order, or give one to a crystal that really has none."], "caution": "Some of these results are doubtful; see the notes after them.", "structure": {"cell": {"a": 5.464, "b": 4.463, "c": 4.418}, "sites": [["Ag", "2a", 0, 0, 0], ["Pd", "2c", 0.5, 0.5, 0], ["O", "4g", 0.25, 0.2763, 0.25]], "relaxed_in": "r²SCAN", "starting_structure": "a calculated one from the Alexandria database"}, "values": {"sites": {"Ag": {"Vzz_1e21_V_per_m2": -5.68, "asymmetry": 0.9}, "Pd": {"Vzz_1e21_V_per_m2": null}, "O": {"Vzz_1e21_V_per_m2": 3.11, "asymmetry": 0.37, "Vzz_axis": "at 35° to its shortest bond (to Pd)", "isotope": "17O", "quadrupole_coupling_size_MHz": 1.92, "highest_NQR_line_MHz": 0.562}}}, "ground_state": {"method": "r²SCAN", "program": "dft", "energy_above_hull_meV_per_atom": 52, "magnetic_order": "antiferromagnetic"}, "notes_on_the_results": {"notes": ["In 10²¹ V/m², Vzz comes out as −7.87 (asymmetry 0.02) at Pd. That isn't given as a value, since it's what is left of large parts that cancel, on which our codes have disagreed.", "By Löwdin's projections, O's p orbital along the axis of Vzz holds 1.59 electrons, and the two across it 1.68 each on average. These counts move charge from anions to cations, so they compare only between sites with like neighbours, and to about 0.03 electron. In our tests an imbalance of under 0.2 electron followed the gradient poorly.", "Where the asymmetry is near 1, Vzz's sign and axis say little.", "The remaining notes are on the crystal's structure and ground state.", "The crystal lies 52 meV per atom above another structure of this formula, one from the Materials Project in space group P2/m.", "In r²SCAN, a gap as narrow as this crystal's is often half the real one, or less."]}, "run_times": {"this_property": ["r²SCAN single point with electric field gradients (16 atoms, 384 k-points, spin-polarised): 43 s on 16 vCPUs (Intel Xeon).", "r²SCAN single point (16 atoms, 384 k-points, spin-polarised): 45 s on 16 vCPUs (Intel Xeon).", "Together these used 23 vCPU-minutes."]}}